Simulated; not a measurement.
{"formula": "Cd4ZnTe5", "space_group": "R3m", "property": "point defect", "of": {"defect": "Cd vacancy", "site": ["Cd", "3a", 0, 0, 0.4015]}, "method": {"name": "r²SCAN+rVV10 supercell at one k-point, searched from several starting structures in PBEsol, corrected for its size, and set against HSE06's band edges", "program": "VASP 6.6.1, with our DFT code for the band edges and the permittivity, and pydefect 0.10.1 for the correction", "known_error": "This sort of defect wasn't checked systematically, but donors' levels deeper than 0.1 eV were 0.4 eV from measured ones on average, and anion vacancies' 0.6 eV, and localised holes were up to 0.8 eV too deep; formation energies were 0.5 eV off for Schottky and Frenkel pairs, nearly all in halides, and a like calculation of neutral oxygen vacancies was 0.8 eV off."}, "notes": ["Charges from +4 to −2 were calculated, in a supercell of 70 atoms whose images lie 12.0 Å apart. There, at one mean-value k-point, away from Γ, VASP relaxed 28 defect structures with PBEsol, and then, with r²SCAN+rVV10, the best at each charge that the defect held. A relaxation stops, often at its first step in the second functional, once it is predicted to gain under 4 meV more in the first or 8 meV in the second, and that gain is counted. One that runs out of steps may have up to 50 meV left. The size correction (after Kumagai and Oba) uses a static permittivity of 10.5 to 10.7 by axis. Of three sites it is on the one that is lowest at a charge of −2, by 0.00 and 0.10 eV in PBEsol. Its other charges were started only there, and on another site its levels may differ. Of the four sites that Cd has, only three were calculated.", "At a charge of 0 or above, the vacancy's holes can bond the anions around it in many ways. So further starting structures brought those anions together, or moved one towards the empty site. The most promising new structures, if any, were also relaxed in r²SCAN+rVV10, and count where it finds them clearly lower. A still lower one isn't ruled out.", "The remaining notes are on the crystal's structure and ground state.", "Without spin–orbit coupling, a narrow gap in r²SCAN+rVV10 of a compound of Sb, Te, Hg or Tl can be too wide as well as too narrow.", "With spin–orbit coupling a gap in r²SCAN+rVV10 is usually too narrow, so it needn't be nearer the real one than the gap without."], "caution": "Some of these results are doubtful; see the notes after them.", "values": {"host_band_gap_eV": 1.57, "stable_charges": [0, -1, -2], "further_charges_may_be_stable": true, "transition_levels": [{"charges": "0/-1", "above_valence_band_eV": null, "below_conduction_band_eV": null}, {"charges": "-1/-2", "above_valence_band_eV": 0.71, "below_conduction_band_eV": 0.86, "kind": "hole localised at the defect"}], "formation_energy_with_fermi_level_at_valence_band_top_eV": {"0": null, "-1": 1.76, "-2": 2.48}, "formation_energy_with_fermi_level_in_mid_gap_eV": 0.91, "growth_for_these_energies": {"favours_the_defect": "most", "chemical_potentials_from_elements_at_0_K_eV": {"Cd": -1.03}, "in_equilibrium_with": ["the phases into which the crystal would decompose, in its place", "elemental Te", "solid CdTe from the Materials Project"]}, "opposite_growth": {"chemical_potentials_from_elements_at_0_K_eV": {"Cd": 0.0}, "in_equilibrium_with": ["the phases into which the crystal would decompose, in its place", "elemental Cd"], "adds_to_formation_energy_eV": 1.03}, "unpaired_electrons": {"-1": 1, "-2": 0}}, "structure": {"cell": {"a": 4.543, "c": 55.94}, "sites": [["Cd", "3a", 0, 0, 0], ["Cd", "3a", 0, 0, 0.1969], ["Cd", "3a", 0, 0, 0.4015], ["Cd", "3a", 0, 0, 0.5985], ["Zn", "3a", 0, 0, 0.7997], ["Te", "3a", 0, 0, 0.1465], ["Te", "3a", 0, 0, 0.3512], ["Te", "3a", 0, 0, 0.5482], ["Te", "3a", 0, 0, 0.7526], ["Te", "3a", 0, 0, 0.9497]], "relaxed_in": "r²SCAN+rVV10", "starting_structure": "a calculated one from the Alexandria database"}, "ground_state": {"method": "r²SCAN+rVV10", "program": "our DFT code", "energy_above_hull_meV_per_atom": 14, "magnetic_order": "none"}, "notes_on_the_results": {"notes": ["Aligned by the mean electrostatic potential, HSE06's valence-band top lies 0.23 eV below r²SCAN+rVV10's, and its conduction-band bottom 0.21 eV above r²SCAN+rVV10's, whose gap is 1.14 eV with the supercell's settings. These values leave out spin–orbit coupling, which narrows the ground state's gap by 0.26 eV. Unless it is said below, a deep level stays put while those edges move, so its depth changes by that edge's shift.", "The level (0/−1) isn't given: a further hole may well be held like the one before it, but this method can't show how deeply. At the level (−1/−2) the hole is localised on a single Te (one with 2 Cd and 1 Zn neighbours). Its energy is taken from the orbital that it empties, in the distorted cell with that orbital filled, since r²SCAN would spread it out, and moves with the valence-band top from r²SCAN to HSE06. In our tests holes that spread this far over their neighbours came out 0.2 to 0.3 eV too deep in a cell of the usual size. It isn't known whether the defect can turn positive.", "At a charge of −2, its 4 nearest Te (at first 2.81 Å away) move about 0.3 Å inwards. At a charge of −1 the defect has the localised hole. 40% of its orbital is on one Te, with 25% in all on three more Te, up to 4.6 Å away. The first Te's bond to Zn, of 2.59 Å, lengthens by 0.05 Å, and its 2 bonds to Cd, of 2.78 Å, lengthen by 0.06 Å. The Te moves 0.25 Å relative to those neighbours.", "At a charge of 0 it or the atoms near it can rearrange, but the best such structure that was found misses being stable by 0.13 eV where it comes nearest: its 4 nearest Te (at first 2.81 Å away) move by 0.3 to 0.7 Å inwards, and two Te have formed a bond of 2.83 Å.", "These energies put the crystal 14 meV per atom above its competing phases of other formulas, which is within the functional's error, so it is taken as level with them, which narrows the chemical potentials' range or fixes them.", "The following capture's numbers are only for information, and aren't settled, since the carrier is loosely trapped, and in GaN such a one's emission came out 0.8 eV too low. At a charge of −1 the defect can capture an electron from the conduction-band bottom, which frees 0.86 eV. The atoms then move, by 4.9 amu^½ Å in mass-weighted distance, and give 0.23 eV to phonons, so the emission peaks at 0.62 eV. Of that relaxation, 0.06 eV is the correction for the cell's size, mostly for the ions' polarisation beyond it. The motion and its forces are only those within the cell. By the forces that set off that motion, the phonons' mean energy is 13 meV, and so the Huang–Rhys factor is 18. That makes the band 0.13 eV wide at half its height in the cold, and 0.26 eV at 300 K. The two states' parabolas cross 0.42 eV up, which is the classical barrier to capture without light. Any error in HSE06's gap passes into these energies.", "These further numbers aren't settled. By r²SCAN+rVV10's own states, at +4, +3, +2, +1, 0, −1 and −2, without the trapped one, (0/−1) lies 0.24 eV above the valence-band top. A carrier in a wide orbital is counted from its band edge there, and moves with it from r²SCAN to HSE06. The energy of so spread a hole depends on the cell. At its one k-point, the perfect crystal's highest filled level lies 0.13 eV below the valence-band top.", "These numbers aren't settled, and are only for information. With the Fermi level at the valence-band top, the formation energy came out at 1.70 eV or less at a charge of 0. A bound isn't a run's energy, but that of the next charge with a weakly bound carrier added.", "With the Fermi level at the valence-band top, the formation energy is 1.98 eV at a charge of +3 and 1.89 eV at +2. By these runs those charges are never stable, and in a larger cell the defect may not keep them.", "With the Fermi level less than 0.33 eV below the conduction-band bottom its energy is below zero, so it would form until it had pushed the Fermi level back."]}, "run_times": {"this_property": ["Our DFT code, r²SCAN single point, 2 runs (10 atoms): 5 s (25 k-points) and 25 s (128 k-points) on 4 vCPUs.", "Our DFT code, r²SCAN single point with band energies (10 atoms, 25 k-points, bands at 35 k-points): 5 s on 16 vCPUs (AMD EPYC).", "Our DFT code, r²SCAN single point with band energies, 2 runs (10 atoms): 9 s (64 k-points, bands at 4 k-points) and 12 s (25 k-points, bands at 7 k-points) on 4 vCPUs (Intel Xeon 6975P-C).", "Our DFT code, HSE06 single point with band energies (10 atoms, 49 k-points, bands at 1 k-point): 85 s on 16 vCPUs (AMD EPYC).", "Our DFT code, r²SCAN DFPT Γ-point phonons, permittivity and Born charges with their ground state (10 atoms, 100 k-points, 200-point k-mesh for the density and further k-points of its own for the field's response): 9 s on one H100 GPU.", "pydefect, finite-size charge corrections, 36 runs: 2 to 4 s each on 4 vCPUs, summing to 82 s.", "Its runs, timed or not, include those on the perfect crystal, and any on an element, but not those behind its hull of competing phases."]}}